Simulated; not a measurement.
{"material": "amorphous SiO₂/largely crystalline HfO₂ with an oxide layer of 50% Ge and 50% Nb", "family": "dipole layers between amorphous silica and largely crystalline hafnia", "design": {"dopant": "Nb", "codopant": "Ge", "share": 50}, "added_cations_1e14_per_cm2": {"Ge": 3.63, "Nb": 3.63}, "method": "Learned potentials made this structure. NEP89 quenched the two films, and PET-MAD relaxed them, and then, with every mass set to 25 u, melted the middle of the stack at 5000 K, held it at 3200 K for 4.5 ps, cooled it to 1400 K in 9 ps and then to 100 K, and relaxed it. r²SCAN at 500 eV (PAW, Γ point, dipole correction) then relaxed it for up to 12 steps, towards 0.12 eV/Å. Atoms tagged 0 stayed where the potentials put them, and those tagged 2 moved as one body. The undoped stacks' and crystalline oxides' values were calculated beforehand in the DFT code, with the same PAW files. A threshold shift is the vacuum step of a blank, which is the same stack with a layer of HfO₂, less this stack's.", "check_against_measurements": "This method missed its check: for six elements, differences between mean shifts were 0.32 V off, where 0.25 was allowed and predicting no change gives 0.44. That supports a large change's direction, and not its size. The other quantities are unchecked. No measured shift was compared for Ge. No measured shift was compared for Nb.", "limits": "There is no silicon channel, gate metal or fixed charge, and the layer was put at the interface by hand. The potentials have no explicit long-range electrostatics. PET-MAD's energies favour large dipoles more than r²SCAN's do, so it probably exaggerates differences between layers. The slab's free faces can set its gap. The melt's height is fixed by an assumed volume for each oxide, which the added thickness mostly repeats.", "note": "This is one small glass. Its step scatters from glass to glass by 0.6 to 1.2 V, depending on the layer, so only the mean of many is a prediction. A state's shares are as the DFT code divides it among the atoms, and another division would give other shares.", "zero_of_the_shifts": "The blank only adds HfO₂ to HfO₂, which should shift nothing, yet its vacuum step lies 0.26 ± 0.05 V from that of the stack with no layer, for an unknown cause. So the zero of these shifts is unsure by about that much, and those from the blank were mostly more negative than the measured ones. This layer's mean shift is negative from the blank and positive from the stack with no layer, so the calculation doesn't show which way it moves a threshold.", "threshold_shift_of_all_cells_V": {"mean": -0.135, "standard_error": 0.064, "cells": 125, "mean_from_the_stack_with_no_layer": 0.124}, "r2SCAN": {"vacuum_step_hafnia_less_silica_eV": -0.547, "slab_gap_eV": 3.246, "highest_filled_state_shares": {"O": 0.95, "Si": 0.0, "Hf": 0.04, "Nb": 0.0, "Ge": 0.01}, "lowest_empty_state_shares": {"O": 0.32, "Si": 0.03, "Hf": 0.0, "Nb": 0.65, "Ge": 0.0}, "threshold_shift_V": -1.143, "largest_force_left_eV_per_angstrom": 0.108, "dopants": {"Ge": {"effective_coordination_number": 3.95, "oxygen_bond_angstrom": 1.755, "share_of_its_oxygens_on_Si": 0.6, "share_of_its_oxygens_on_Hf": 0.27}, "Nb": {"effective_coordination_number": 5.06, "oxygen_bond_angstrom": 1.939, "share_of_its_oxygens_on_Si": 0.45, "share_of_its_oxygens_on_Hf": 0.5}}, "Si_O_Si_bridges": 38, "oxygens_on_one_Si": 21, "O_O_bonds": 0}, "structure_from_the_learned_potentials": {"cell_angstrom": [10.5, 10.5, 29.0], "elements": "O O O O O O O O O Si O O Si Si O Si Si Si O O O O O O O Si O O O O O Si O O O O O O O O O O Si Si Si O Si O O O Si O O O Si Si O O Si Si Si O Si O Si Si O O Si O Si Si O Hf O O O O O O O Hf Hf O O O Hf Hf O Hf O O O Hf Hf O Hf O O O Hf O O O O O O Hf O O O O Hf O O Hf O Hf Hf O O O O Hf O Hf O O O O O Hf O Hf Hf O Hf Hf O Hf O Hf O O Nb O Nb Nb O Ge O O O O O O Ge O O O O O Nb O O O O Ge Ge O", "tags": "10010001001010111010110111011000110111100011001000000010111011111011000022212112122111212112221111111212121121222111112212211211122222122122212211111111111111111111111111", "positions_angstrom": [[3.532, 2.4, 9.684], [7.977, 2.748, 6.645], [0.426, 9.484, 7.228], [2.507, 4.92, 16.342], [2.584, 2.646, 5.518], [4.185, 0.449, 5.979], [9.515, 9.741, 5.041], [2.004, 6.1, 9.804], [2.039, 4.202, 7.544], [7.746, 1.691, 7.841], [10.085, 9.83, 12.132], [6.371, 1.012, 7.384], [2.573, 1.2, 9.221], [0.568, 9.525, 5.601], [9.052, 8.335, 15.194], [5.36, 5.242, 9.495], [2.66, 7.379, 10.603], [9.56, 9.828, 8.015], [5.85, 10.066, 10.15], [1.297, 8.131, 5.104], [8.685, 6.114, 9.858], [3.331, 10.328, 9.566], [8.597, 4.931, 5.404], [8.079, 8.118, 11.604], [7.366, 1.899, 9.418], [4.342, 2.778, 11.058], [0.085, 3.268, 6.016], [3.866, 7.477, 14.736], [6.033, 6.494, 10.339], [8.351, 9.051, 7.26], [9.152, 0.88, 7.845], [5.559, 10.349, 6.637], [4.161, 0.844, 14.296], [5.453, 3.487, 14.621], [2.138, 6.81, 7.28], [1.21, 1.07, 10.122], [9.459, 9.441, 9.61], [5.648, 1.852, 11.37], [0.299, 4.011, 14.926], [9.245, 4.48, 7.988], [2.243, 1.184, 7.67], [7.773, 6.522, 7.355], [5.305, 6.9, 15.271], [1.308, 5.184, 15.292], [9.147, 3.828, 6.479], [1.614, 5.299, 5.221], [8.351, 2.792, 16.442], [8.038, 7.598, 5.018], [1.598, 0.23, 5.268], [6.657, 4.666, 8.615], [1.607, 3.85, 6.026], [4.051, 5.562, 8.538], [10.165, 6.702, 6.384], [6.602, 9.758, 5.497], [6.672, 0.921, 10.538], [1.216, 6.734, 5.944], [2.668, 0.178, 12.476], [6.053, 6.306, 13.971], [4.619, 9.373, 9.366], [2.69, 1.112, 6.101], [2.604, 7.208, 13.734], [1.52, 8.543, 10.622], [8.818, 9.48, 11.139], [3.984, 7.972, 9.864], [2.892, 1.69, 13.587], [8.066, 5.465, 8.535], [4.89, 4.257, 10.712], [7.893, 0.286, 11.376], [8.619, 6.443, 5.982], [5.19, 9.317, 7.869], [2.451, 5.576, 8.292], [8.099, 9.102, 5.648], [5.607, 3.944, 22.164], [4.137, 7.445, 23.552], [2.842, 2.198, 23.927], [4.277, 4.085, 18.135], [5.284, 9.194, 23.977], [6.998, 5.682, 20.351], [9.536, 9.181, 20.203], [8.137, 3.946, 21.974], [1.343, 8.205, 14.082], [6.724, 5.694, 22.455], [1.473, 2.198, 22.452], [9.547, 2.193, 20.149], [9.801, 7.558, 18.318], [6.354, 7.912, 15.944], [1.474, 9.196, 22.45], [6.963, 4.615, 14.031], [0.035, 2.194, 23.978], [8.472, 0.381, 19.858], [4.938, 9.897, 16.654], [2.842, 9.199, 23.924], [2.841, 5.701, 23.926], [4.137, 0.444, 23.554], [8.348, 3.828, 19.8], [1.777, 2.23, 20.336], [2.924, 4.007, 19.843], [1.962, 0.399, 18.579], [1.213, 2.012, 16.707], [7.489, 9.71, 17.617], [3.142, 7.49, 19.889], [2.887, 7.446, 21.967], [4.454, 2.084, 16.775], [5.282, 5.694, 23.977], [9.198, 3.149, 17.81], [8.092, 5.697, 23.931], [7.022, 10.376, 14.912], [3.36, 0.486, 19.948], [0.357, 3.947, 22.165], [4.234, 5.704, 20.062], [0.358, 7.447, 22.164], [0.036, 9.196, 23.977], [9.388, 7.446, 23.557], [6.983, 9.254, 20.191], [7.011, 2.104, 20.135], [5.655, 5.754, 18.634], [4.542, 7.559, 18.253], [0.564, 9.251, 18.656], [4.136, 3.944, 23.555], [8.137, 0.446, 21.973], [9.502, 5.52, 19.706], [8.093, 2.198, 23.932], [8.139, 7.445, 21.973], [0.562, 2.043, 18.594], [1.697, 5.802, 20.298], [6.724, 2.196, 22.457], [5.244, 0.447, 18.836], [9.835, 0.399, 18.374], [6.953, 7.357, 18.482], [2.887, 0.447, 21.968], [5.609, 0.446, 22.165], [9.39, 0.445, 23.556], [0.358, 0.446, 22.161], [1.472, 5.698, 22.451], [0.593, 5.943, 18.478], [5.284, 2.195, 23.982], [6.725, 9.196, 22.454], [5.626, 2.438, 18.545], [5.611, 7.445, 22.164], [9.387, 3.946, 23.559], [8.093, 9.199, 23.93], [8.423, 7.405, 19.84], [2.884, 3.946, 21.971], [0.034, 5.696, 23.98], [5.47, 0.745, 15.63], [6.957, 1.944, 16.78], [4.066, 3.812, 15.986], [5.734, 9.052, 18.541], [0.452, 6.378, 16.093], [7.601, 6.482, 11.177], [8.014, 4.158, 15.598], [3.044, 7.208, 12.171], [1.793, 9.125, 20.37], [5.156, 5.632, 16.319], [7.815, 5.186, 12.309], [1.319, 4.023, 18.549], [0.45, 2.269, 15.214], [1.993, 5.728, 13.94], [0.787, 9.303, 16.623], [4.225, 2.384, 20.019], [4.346, 9.144, 20.082], [2.958, 2.98, 14.739], [1.288, 10.195, 11.442], [9.243, 1.854, 15.423], [6.843, 4.095, 18.41], [1.852, 7.489, 18.365], [1.238, 1.482, 13.844], [0.278, 8.129, 15.53], [7.67, 9.098, 15.953], [3.345, 2.632, 12.302]]}, "structure_after_r2SCAN": {"cell_angstrom": [10.5, 10.5, 29.0], "elements": "O O O O O O O O O Si O O Si Si O Si Si Si O O O O O O O Si O O O O O Si O O O O O O O O O O Si Si Si O Si O O O Si O O O Si Si O O Si Si Si O Si O Si Si O O Si O Si Si O Hf O O O O O O O Hf Hf O O O Hf Hf O Hf O O O Hf Hf O Hf O O O Hf O O O O O O Hf O O O O Hf O O Hf O Hf Hf O O O O Hf O Hf O O O O O Hf O Hf Hf O Hf Hf O Hf O Hf O O Nb O Nb Nb O Ge O O O O O O Ge O O O O O Nb O O O O Ge Ge O", "tags": "10010001001010111010110111011000110111100011001000000010111011111011000022212112122111212112221111111212121121222111112212211211122222122122212211111111111111111111111111", "positions_angstrom": [[3.54, 2.502, 9.582], [7.977, 2.748, 6.645], [0.426, 9.484, 7.228], [2.412, 5.015, 16.156], [2.584, 2.646, 5.518], [4.185, 0.449, 5.979], [9.515, 9.741, 5.041], [1.986, 6.13, 9.782], [2.039, 4.202, 7.544], [7.746, 1.691, 7.841], [10.048, 9.858, 12.139], [6.371, 1.012, 7.384], [2.59, 1.259, 9.215], [0.568, 9.525, 5.601], [8.952, 8.389, 15.008], [5.367, 5.273, 9.479], [2.618, 7.459, 10.518], [9.56, 9.828, 8.015], [5.901, 10.052, 10.134], [1.297, 8.131, 5.104], [8.676, 6.137, 9.848], [3.407, 10.433, 9.589], [8.597, 4.931, 5.404], [8.039, 8.166, 11.584], [7.365, 1.918, 9.408], [4.33, 2.827, 10.981], [0.085, 3.268, 6.016], [3.751, 7.615, 14.643], [6.022, 6.558, 10.272], [8.351, 9.051, 7.26], [9.152, 0.88, 7.845], [5.559, 10.349, 6.637], [4.123, 0.946, 14.152], [5.326, 3.618, 14.394], [2.138, 6.81, 7.28], [1.225, 1.129, 10.106], [9.443, 9.475, 9.614], [5.599, 1.862, 11.305], [0.226, 4.1, 14.682], [9.245, 4.48, 7.988], [2.243, 1.184, 7.67], [7.773, 6.522, 7.355], [5.217, 7.05, 15.092], [1.229, 5.266, 15.081], [9.147, 3.828, 6.479], [1.614, 5.299, 5.221], [8.27, 2.89, 16.248], [8.038, 7.598, 5.018], [1.598, 0.23, 5.268], [6.657, 4.666, 8.615], [1.607, 3.85, 6.026], [4.051, 5.562, 8.538], [10.165, 6.702, 6.384], [6.602, 9.758, 5.497], [6.666, 0.94, 10.526], [1.216, 6.734, 5.944], [2.654, 0.172, 12.419], [5.947, 6.528, 13.749], [4.635, 9.413, 9.365], [2.69, 1.112, 6.101], [2.534, 7.314, 13.603], [1.485, 8.628, 10.512], [8.791, 9.526, 11.142], [3.949, 8.016, 9.778], [2.827, 1.751, 13.459], [8.066, 5.465, 8.535], [4.912, 4.306, 10.712], [7.885, 0.344, 11.39], [8.619, 6.443, 5.982], [5.19, 9.317, 7.869], [2.451, 5.576, 8.292], [8.099, 9.102, 5.648], [5.567, 4.032, 21.941], [4.098, 7.533, 23.328], [2.802, 2.286, 23.703], [4.209, 4.197, 17.912], [5.244, 9.282, 23.754], [6.952, 5.782, 20.128], [9.489, 9.272, 19.975], [8.097, 4.034, 21.751], [1.243, 8.284, 13.887], [6.684, 5.782, 22.231], [1.433, 2.286, 22.228], [9.507, 2.279, 19.933], [9.746, 7.644, 18.098], [6.277, 8.021, 15.805], [1.435, 9.284, 22.226], [6.822, 4.807, 13.958], [-0.004, 2.282, 23.755], [8.419, 0.467, 19.635], [4.861, 9.963, 16.496], [2.803, 9.287, 23.7], [2.801, 5.788, 23.702], [4.098, 0.532, 23.331], [8.31, 3.906, 19.585], [1.741, 2.3, 20.108], [2.867, 4.097, 19.627], [1.921, 0.486, 18.34], [1.108, 2.096, 16.471], [7.44, 9.823, 17.434], [3.085, 7.571, 19.663], [2.848, 7.534, 21.743], [4.396, 2.191, 16.579], [5.242, 5.782, 23.753], [9.136, 3.223, 17.603], [8.052, 5.785, 23.707], [6.952, 10.452, 14.727], [3.299, 0.578, 19.728], [0.317, 4.035, 21.941], [4.188, 5.788, 19.866], [0.318, 7.535, 21.94], [-0.004, 9.284, 23.754], [9.348, 7.534, 23.333], [6.931, 9.339, 19.974], [6.972, 2.183, 19.909], [5.617, 5.844, 18.454], [4.482, 7.625, 18.036], [0.512, 9.34, 18.438], [4.096, 4.032, 23.331], [8.098, 0.534, 21.749], [9.446, 5.603, 19.484], [8.054, 2.286, 23.708], [8.099, 7.533, 21.749], [0.513, 2.121, 18.369], [1.648, 5.896, 20.067], [6.685, 2.284, 22.233], [5.186, 0.546, 18.639], [9.787, 0.486, 18.157], [6.899, 7.449, 18.268], [2.847, 0.534, 21.745], [5.57, 0.534, 21.941], [9.35, 0.533, 23.332], [0.319, 0.534, 21.937], [1.433, 5.786, 22.227], [0.531, 6.022, 18.26], [5.244, 2.283, 23.758], [6.686, 9.284, 22.231], [5.564, 2.53, 18.353], [5.572, 7.533, 21.94], [9.348, 4.033, 23.335], [8.053, 9.286, 23.706], [8.374, 7.499, 19.621], [2.845, 4.034, 21.747], [-0.005, 5.784, 23.756], [5.412, 0.817, 15.481], [6.891, 2.022, 16.582], [3.979, 3.912, 15.799], [5.665, 9.135, 18.33], [0.359, 6.456, 15.869], [7.57, 6.54, 11.14], [7.91, 4.29, 15.48], [3.035, 7.334, 12.071], [1.762, 9.222, 20.138], [5.121, 5.719, 16.07], [7.748, 5.224, 12.247], [1.261, 4.104, 18.339], [0.349, 2.358, 14.979], [1.952, 5.817, 13.756], [0.703, 9.391, 16.402], [4.173, 2.49, 19.812], [4.305, 9.224, 19.856], [2.847, 3.041, 14.587], [1.24, 10.246, 11.42], [9.138, 1.978, 15.186], [6.783, 4.175, 18.213], [1.793, 7.565, 18.136], [1.154, 1.549, 13.625], [0.18, 8.206, 15.332], [7.603, 9.195, 15.78], [3.272, 2.665, 12.162]]}, "run_times": ["melt and quench of 2 cells with the learned potential PET-MAD, 64 runs (170 atoms): 2,487 to 5,472 s each on 4 vCPUs (AMD EPYC, Intel Xeon).", "r²SCAN relaxation, 128 runs (170 atoms): 121 to 1,749 s each on 16 vCPUs (AMD EPYC, Intel Xeon).", "HSE06 single point, 4 runs (170 atoms): 461 to 986 s each on 16 vCPUs (AMD EPYC, Intel Xeon)."]}